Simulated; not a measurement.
{"formula": "MgSe", "space_group": "Fm-3m", "property": "shifts of the vibrations at Γ with pressure", "method": {"name": "harmonic modes at Γ, from force constants by perturbation theory in r²SCAN, in cells with 2% less and more volume, with the shape and atoms relaxed", "program": "The DFT code, with our own scripts for the modes and their slopes", "known_error": "In our tests on 14 insulators without moments, half of 62 measured slopes, all under 10 cm⁻¹ per GPa, were met within 0.4, and nine in ten within 1.1."}, "notes": ["A Grüneisen parameter is −d ln ν/d ln V, and a slope is that times the frequency over the bulk modulus, both at zero pressure and 0 K.", "Polar modes are taken at their transverse frequencies.", "In our tests, two codes' Grüneisen parameters differed by up to 0.15 for lines above 170 cm⁻¹, and mostly by up to 0.4 for those from 90 to 150, and none under 90 was compared.", "The remaining notes are on the crystal's structure and ground state.", "A real form can lie above another if it is made at high pressure or temperature. DFT can also misrank two forms, as r²SCAN puts rutile above anatase, and hcp Co above bcc.", "The gap in r²SCAN is typically 20 to 30% too narrow, by our tests."], "values": {"highest_mode_slope_cm-1_per_GPa": 8.9, "highest_mode_gruneisen_parameter": 3.23, "least_gruneisen_parameter_of_modes_from_50_cm-1": 3.23, "modes": [{"frequency_cm-1": 182, "symmetry": "T1u", "allowed_in": "infrared", "gruneisen_parameter": 3.23, "slope_cm-1_per_GPa": 8.9, "kinetic_energy_and_motion": "Mg 76%, Se 24%"}], "bulk_modulus_GPa": 66}, "measured": ["Measured: bulk modulus 62.8 GPa (powder, energy-dispersive X-ray diffraction under pressure)."], "structure": {"cell": {"a": 5.473}, "sites": [["Mg", "4a", 0, 0, 0], ["Se", "4b", 0.5, 0.5, 0.5]], "relaxed_in": "r²SCAN", "starting_structure": "a measured one from the Crystallography Open Database"}, "ground_state": {"method": "r²SCAN", "program": "dft", "energy_above_hull_meV_per_atom": 11, "magnetic_order": "none"}, "notes_on_the_results": {"notes": ["A separate calculation of its harmonic spectrum, by frozen waves, found no imaginary mode at its own wavevectors.", "The remaining notes are on the crystal's structure and ground state.", "The crystal lies 11 meV per atom above another structure of this formula, one from the Materials Project in space group P6_3mc."]}, "run_times": {"this_property": ["r²SCAN relaxation in a fixed cell, 3 runs (2 atoms, 1,024 k-points, 1 step): 5 s each on 4 vCPUs (AMD EPYC), summing to 15 s.", "r²SCAN DFPT Γ-point phonons with their ground state, 3 runs (2 atoms, 6×6×6 k-mesh): 7 to 10 s each on 4 vCPUs (AMD EPYC), summing to 24 s.", "Together these used 2.6 vCPU-minutes."]}}